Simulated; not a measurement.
{"formula": "SiO2", "space_group": "P3_221", "property": "point defect", "of": {"defect": "C on O's site"}, "method": {"name": "r²SCAN supercell at one k-point, searched from several starting structures in PBEsol, corrected for its size, and set against HSE06's band edges", "program": "VASP 6.6.1, with our DFT code for the band edges and the permittivity, and pydefect 0.10.1 for the correction", "known_error": "Twenty-four acceptors' levels were 0.26 eV from measured ones on average, and mostly too deep; formation energies were 0.5 eV off for Schottky and Frenkel pairs, nearly all in halides, and a like calculation of neutral oxygen vacancies was 0.8 eV off."}, "notes": ["Charges from +4 to −2 were calculated, in a supercell of 72 atoms whose images lie 9.8 Å apart. There, at one mean-value k-point, away from Γ, VASP relaxed 42 defect structures with PBEsol, and then, with r²SCAN, the best at each charge that the defect held. A relaxation stops, often at its first step in the second functional, once it is predicted to gain under 4 meV more in the first or 8 meV in the second, and that gain is counted. One that runs out of steps may have up to 50 meV left. The size correction (after Kumagai and Oba) uses a static permittivity of 4.4 to 4.6 by axis.", "The remaining notes are on the crystal's structure and ground state.", "The gap in r²SCAN is typically 20 to 30% too narrow, by our tests."], "caution": "Some of these results are doubtful; see the notes after them.", "values": {"stable_charges": null, "transition_levels": null, "formation_energy_with_fermi_level_at_valence_band_top_eV": null, "formation_energy_with_fermi_level_in_mid_gap_eV": null}, "structure": {"cell": {"a": 4.923, "c": 5.418}, "sites": [["Si", "3a", 0.4693, 0, "2/3"], ["O", "6c", 0.1448, 0.7315, 0.5483]], "relaxed_in": "r²SCAN", "starting_structure": "a measured one from the Crystallography Open Database"}, "ground_state": {"method": "r²SCAN", "program": "our DFT code", "energy_above_hull_meV_per_atom": 0, "magnetic_order": "none"}, "notes_on_the_results": {"notes": ["The band edges are HSE06's, by our DFT code, 7.8 eV apart. Aligned by the mean electrostatic potential, HSE06's valence-band top lies 0.88 eV below r²SCAN's, and its conduction-band bottom 0.30 eV above r²SCAN's, whose gap is 6.60 eV with the supercell's settings. Unless it is said below, a deep level stays put while those edges move, so its depth changes by that edge's shift.", "The defect's levels aren't settled, since at a charge of +4, +1 and 0 the whole cell rearranged. Started from the same rearrangement, the perfect supercell gains nothing that matters in PBEsol, so the rearrangement is the defect's own, and reaches too far for this cell.", "The study goes on without counting those runs of the defect, so none of the numbers below is settled. That leaves no calculated state at a charge of +1, though one there may be stable. It may lie far lower, so any formation energy below may be far too high, and any charge beyond those that were calculated is a guess. As the Fermi level rises through the gap, the defect's charge goes from +4 to +2, then 0, then −1, then −2. (+4/+2) lies 1.08 eV above the valence-band top and 6.70 eV below the conduction-band bottom. It takes more than one electron at once (negative U), and there the charge +3 lies 0.43 eV higher. (+2/0) isn't settled: at a charge of +1, a state that holds its electron may be missing. Whatever that state's energy, the charges +2 and 0 cross 1.77 eV above the valence-band top and 6.01 eV below the conduction-band bottom. The charge of 0 may not be stable at all, since the state at a charge of +1 may lie lower. (0/−1) lies 5.10 eV above the valence-band top and 2.68 eV below the conduction-band bottom. (−1/−2) lies 5.24 eV above the valence-band top and 2.54 eV below the conduction-band bottom.", "At a charge of −2, it has 3 Si at 1.75 to 1.78 Å, where O had 2 Si at 1.61 Å, and lies 0.5 Å off the site, and one Si atom has moved 1.4 Å towards the defect's site. At a charge of −1, with one unpaired electron and 80% of the atoms' spin on one C, it has 2 Si at 1.75 Å, where O had 2 Si at 1.61 Å, and lies 0.4 Å off the site. At a charge of 0, with two unpaired electrons and 82% of the atoms' spin on one C, it has 2 Si at 1.79 Å, where O had 2 Si at 1.61 Å. At a charge of +2, it has 1 O at 1.27 Å, where O had 2 Si at 1.61 Å, and lies 0.6 Å off the site, and one Si atom has moved 1.4 Å off its site. At a charge of +4, it has 1 O at 1.13 Å, where O had 2 Si at 1.61 Å, and lies 0.9 Å off the site, and one Si atom has moved 2.1 Å off its site.", "Formation energy, not settled: 3.96 eV with the Fermi level in mid-gap (−1.74 eV at the valence-band top and −1.26 eV at the conduction-band bottom), under the conditions of growth that favour the defect most, with chemical potentials, counted from the elements at 0 K, of 0.00 eV for C and −4.23 eV for O, in equilibrium with elemental C and solid SiC from the Materials Project. Where the energy is below zero, the defect would form until it had moved the Fermi level.", "At a charge of −1 the defect can capture a hole from the valence-band top, which frees 5.10 eV. Its luminescence isn't settled, since its levels aren't, so these numbers are only for information. The atoms then move, by 2.0 amu^½ Å in mass-weighted distance, and give 1.20 eV to phonons, so the emission peaks at 3.90 eV. Of that relaxation, 0.39 eV is the correction for the cell's size, mostly for the ions' polarisation beyond it. The motion and its forces are only those within the cell. By the forces that set off that motion, the phonons' mean energy is 86 meV, and so the Huang–Rhys factor is 14. That makes the band 0.76 eV wide at half its height in the cold, and 0.78 eV at 300 K. The two states' parabolas cross 3.2 eV up, which is the classical barrier to capture without light. Any error in HSE06's gap passes into these energies.", "At a charge of +4, +2 and 0 at least one starting structure didn't settle, or rearranged the whole cell, and is left out.", "These further numbers aren't settled. States at a charge of +4 and +1 aren't counted, since the whole cell rearranged. If they are counted, then by r²SCAN's own states, at +4, +3, +2, +1, 0, −1 and −2, (+4/+2) lies 1.73 eV above the valence-band top, the metastable (+2/+1) lies 2.21 eV above the valence-band top and the uncounted state at a charge of +1 misses being stable by 0.44 eV.", "No charge more positive than +4 was calculated, though it may reach one, so a level may be missing, and the formation energy too high. Each charge's spin was chosen in PBEsol, at a k-point that splits degenerate levels, so a higher one may be the true one. Only the nearest neighbours are listed, so longer bonds may be left out."]}, "run_times": {"this_property": ["Our DFT code, r²SCAN single point (9 atoms, 5×5×5 k-mesh): 3 s on 4 vCPUs (AMD EPYC).", "Our DFT code, HSE06 single point with band energies (9 atoms, 4×4×4 k-mesh, bands at 3 k-points): 11 s on 16 vCPUs (AMD EPYC).", "Our DFT code, r²SCAN single point with band energies (9 atoms, 180 k-points, bands at 4 k-points): 4 s on 4 vCPUs (AMD EPYC).", "Our DFT code, r²SCAN DFPT Γ-point phonons, permittivity and Born charges with their ground state (9 atoms, 5×5×5 k-mesh, 5×5×5 k-mesh for the density and further k-points of its own for the field's response): 11 s on 16 vCPUs (AMD EPYC).", "pydefect, finite-size charge corrections, 41 runs: 2 to 3 s each on 4 vCPUs, summing to 90 s.", "Its runs, timed or not, include those on the perfect crystal, and any on an element, but not those behind its hull of competing phases."]}}